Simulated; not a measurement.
{"formula": "La2RhAgIn", "space_group": "P2_1/m", "property": "orbital make-up of the electronic states", "method": {"name": "r²SCAN, with Löwdin's projections of the states", "program": "our DFT code", "known_error": "In our tests on 61 crystals, our DFT code and VASP agreed within 0.05 eV on a centre and 1 point on a share nine times in ten, but another choice of orbitals often changes a share by 10 to 60% of itself, and typically moves a centre by 0.1 eV, or by 0.3 for an early metal's d and 0.7 for a metal's p."}, "notes": ["Our DFT code projects the states on free atoms' orbitals, made orthogonal by Löwdin's method, and our own script averages over energy, so counts and shares are approximate.", "A shell's centre is the mean energy of the middle 80% of its filled states, over all its element's atoms, and its marks are the means around their 10% and 90% points. Its count includes its share of the bonds, so a formally empty shell has one too.", "Energies are from the Fermi level, and states are counted down to −12 eV, or −17 for La 5d, In 5s and In 5p. A shell may have gaps between its marks, so its centre is a mean and needn't be a level. Weight in a distant band can pull a mark far out, and the centre too.", "Densities of states are of both spins, and are converged to about 5%, except beside narrow peaks and in dips. Those at the Fermi level are averaged over about 0.1 eV, so beside a steep edge they take in its tail.", "The rest of the states lies in shells that aren't named, such as most elements' outer s, or in no orbital, as between the atoms. Most metals' empty p shells aren't projected on, so their neighbours' counts and shares take in part of that weight.", "The d shell of La is wide enough to take in part of the neighbours' states, so its weight in the filled states and at the Fermi level can be too high.", "The f shell of La is empty in the free atom, so its count is mixed in from other states, and its weight in the filled states and at the Fermi level depends much on the projection.", "These states are calculated without spin–orbit coupling, which would split In 5p."], "structure": {"cell": {"a": 7.783, "b": 4.286, "c": 8.426, "beta": 111.47}, "sites": [["La", "2e", 0.0282, 0.25, 0.2249], ["La", "2e", 0.6492, 0.25, 0.3849], ["Rh", "2e", 0.1121, 0.25, 0.6191], ["Ag", "2e", 0.6746, 0.25, 0.8142], ["In", "2e", 0.3441, 0.25, 0.9539]], "relaxed_in": "r²SCAN", "starting_structure": "a calculated one from the Alexandria database"}, "values": {"filled_shells": {"La 5d": {"electrons_per_atom": 2.1, "centre_eV": -2.05, "lower_mark_eV": -4.5, "upper_mark_eV": -0.3}, "La 4f": {"electrons_per_atom": 0.2, "centre_eV": -1.81, "lower_mark_eV": -3.8, "upper_mark_eV": -0.2}, "Rh 4d": {"electrons_per_atom": 8.3, "centre_eV": -2.57, "lower_mark_eV": -3.4, "upper_mark_eV": -1.5}, "Ag 4d": {"electrons_per_atom": 9.7, "centre_eV": -5.13, "lower_mark_eV": -5.4, "upper_mark_eV": -4.7}, "In 5s": {"electrons_per_atom": 1.2, "centre_eV": -5.65, "lower_mark_eV": -7.6, "upper_mark_eV": -1.8}, "In 5p": {"electrons_per_atom": 2.2, "centre_eV": -2.36, "lower_mark_eV": -5.6, "upper_mark_eV": -0.3}}, "states_at_the_fermi_level_per_eV_per_atom": 0.67, "mean_states_per_eV_per_atom_in_ranges_from_the_fermi_level": {"−1.5 to 0 eV": 0.57, "−0.3 to 0 eV": 0.64, "0 to 0.3 eV": 0.74, "0 to 1.5 eV": 0.85}, "shares_at_the_fermi_level_percent": {"La 5d": 50, "In 5p": 18, "Rh 4d": 8, "La 4f": 5, "In 5s": 1, "Ag 4d": 1, "the rest": 16}, "states_at_the_fermi_level_per_eV_per_atom_of_its_element": {"La 5d": 0.84, "La 4f": 0.089, "Rh 4d": 0.26, "Ag 4d": 0.045, "In 5s": 0.05, "In 5p": 0.61}}, "ground_state": {"method": "r²SCAN", "program": "our DFT code", "energy_above_hull_meV_per_atom": 56, "magnetic_order": "none"}, "notes_on_the_results": {"notes": ["Within 1.5 eV of the Fermi level the density of states, per eV and atom and averaged over about 0.1 eV, is highest (1.14) at +1.35 eV. Within 1.5 eV of the Fermi level it is lowest (0.44) at −1.05 eV."]}, "run_times": {"this_property": ["Our DFT code, r²SCAN single point with density of states (10 atoms, 200 k-points, 1,215-point k-mesh for the density of states): 62 s on 16 vCPUs (AMD EPYC)."]}}